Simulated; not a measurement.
{"fragment": "BHF2", "formula": "BHF2", "face": "Ir(100)", "about": "Part of a network of reactions for the thermal atomic layer deposition of Ir on itself. The slab was cut from the crystal at rev-vdW-DF2's lattice (a = 3.859 Å), and is 7.7 Å thick, with its lowest 60% of atoms held. In rev-vdW-DF2 its surface energy is 22% above that of the lowest face that was tried, (111). In rev-vdW-DF2's tests of this slab with Cl, CO and an adatom, a finer k-mesh than the energies' moved an energy of adsorption by up to 0.009 eV (0.5%), a wider cell (where the site was the same) by 0.02 eV (0.9%), and more held layers by 0.06 eV (3.3%), where the percentages are of those energies' mean size. This face is as it was cut. A real clean Ir(100) takes on a denser, nearly hexagonal top layer, which many adsorbates undo, and which wasn't calculated.", "method": "Plane-wave PAW DFT. rev-vdW-DF2 made the structures and vibrations, from starts that learned potentials proposed, and r²SCAN+rVV10, optB88-vdW and RPBE are single points on those structures. optB88-vdW is close kin to rev-vdW-DF2, so their agreement shows little, and RPBE has no dispersion, so it binds large fragments too weakly. A star marks what is adsorbed. Each fragment is alone in its cell on a clean face, where a film that grows is crowded and rough. Energies are electronic, with no zero-point energy unless they say so. The slab is Ir80, with its lowest 48 atoms held, in a cell of 1.19 nm² by 27.5 Å, with a dipole correction. Its k-mesh is 2×2 shifted for structures and 3×3 shifted for energies, which are extrapolated from a Gaussian smearing of 0.2 eV. Each energy had a search for lower electronic states. rev-vdW-DF2's also tested for a magnet, and the other methods have spin only where it found one. Free molecules and solids were relaxed in rev-vdW-DF2 too, in cells and meshes of their own, and each method has one cutoff for them and the slab. Atoms count as bonded within 1.22 times the sum of their covalent radii plus 0.1 Å, and hollows of different stacking aren't told apart. Wavenumbers are with the slab held still, so by the reduced mass the stretch of a bond to one of its atoms is too low, by up to about half where that atom is much the lighter.", "search": "The learned potential PET-MAD relaxed 112 starts, which were made by docking it at random sites. It then tried 64 changes to the lowest. Another learned potential relaxed 144 more starts. DFT relaxed 6 of the proposed structures.", "known_errors": ["Against 9 binding energies of H, O and small molecules on Ru, Rh and Ir, derived from measurements, the mean absolute error was 0.33 eV (29% of the mean size) in rev-vdW-DF2, 0.49 (43%) in r²SCAN+rVV10, 0.33 (29%) in optB88-vdW and 0.29 (25%) in RPBE. In rev-vdW-DF2, all of them were too strong. RPBE's error is mostly that of NH₃ and two alkanes, which it binds too weakly or not at all. In rev-vdW-DF2, 7 differences between them of over 0.2 eV (0.61 on average) were 25% off, and 100% had the right sign. So rev-vdW-DF2 missed our pass mark (0.2 eV and 25%, with differences under 50% off and 85% right in sign). Trends between faces are barely tested. No measured case had a halogen, a precursor or a large ligand, or was on Mo or a compound.", "A random 75 early fragments were searched again, about three times as hard and from another seed. In rev-vdW-DF2 that found a state over 0.1 eV lower (3% of a mean formation energy) in 6 of them, by at most 0.8 eV. The larger ones among them had had about 50 to 65 starts on PET-MAD, where later ones have 112."], "first_starts_that_became_something_else_on_PET-MAD": {"BF2* + H*": 97}, "outcome": "No minimum was found in which it stays whole. In rev-vdW-DF2 the lowest of its starts relaxed to BF2* + H*.", "run_times": ["a search for a fragment's poses with the learned potential PET-MAD (84 atoms): 891 s on 16 vCPUs (Intel Xeon).", "relaxations with a learned potential, and not DFT (84 atoms): 20 s on one shared H100.", "rev-vdW-DF2 relaxation of a slab, 7 runs (80 to 84 atoms): 58 to 1,916 s each on 16 vCPUs (AMD EPYC, Intel Xeon).", "rev-vdW-DF2 single point on a slab, with a search for lower electronic states, 2 runs (80 atoms): 70 to 650 s each on 16 vCPUs (AMD EPYC, Intel Xeon).", "r²SCAN+rVV10 single point on a slab, with a search for lower electronic states (80 atoms): 261 s on 16 vCPUs (AMD EPYC).", "optB88-vdW single point on a slab, with a search for lower electronic states (80 atoms): 65 s on 16 vCPUs (AMD EPYC).", "RPBE single point on a slab, with a search for lower electronic states (80 atoms): 49 s on 16 vCPUs (AMD EPYC)."]}